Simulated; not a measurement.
{"formula": "Sr4P2Te", "space_group": "Fd-3m", "property": "Seebeck coefficient against doping and temperature", "of": {"carriers": "electrons"}, "method": {"name": "Boltzmann equation at a constant relaxation time, on r²SCAN's bands with spin–orbit coupling and without rVV10", "program": "The DFT code and BoltzTraP2 26.3.1", "known_error": "In our only tests with gaps over 1 eV in r²SCAN, on three oxides and TiCoSb, whose gaps reach 2.2 eV, it fell short of all 14 measured coefficients, typically by a third."}, "notes": ["BoltzTraP2 interpolated the bands from 41 k-points that symmetry leaves distinct, and misses further points near the edges by about 4 meV.", "Each mass is that of one parabolic band with as many electrons and the same conductivity or Seebeck coefficient.", "While one sign of carrier conducts, the coefficient depends on how the relaxation time changes with energy, and not on its length. The second set of values has scattering in proportion to the density of states, which in doped crystals missed measurements by more, nearly always falling short, and sometimes had the wrong sign.", "The highest power factor is sought among the dopings of 10¹⁷ to 10²¹ per cm³ that give the coefficient the carriers' own sign, and leave the Fermi level within 0.5 eV of the gap.", "Doping only moves the Fermi level in the static crystal's bands, which is crude at 10²¹ per cm³. Phonon drag and polarons are left out, and whether the crystal can be so doped or so heated isn't calculated.", "The remaining notes are on the crystal's structure and ground state.", "The gap in r²SCAN+rVV10 is typically 20 to 30% too narrow, by our tests."], "structure": {"origin_choice": 2, "cell": {"a": 13.007}, "sites": [["Sr", "32e", 0.2322, 0.2322, 0.2322], ["P", "16c", 0, 0, 0], ["Te", "8b", 0.375, 0.375, 0.375]], "relaxed_in": "r²SCAN+rVV10", "starting_structure": "a calculated one from the Alexandria database"}, "values": {"net_doping_per_cm3": [1e+18, 1e+19, 1e+20, 1e+21], "seebeck_coefficient_microvolt_per_K": {"300 K": [-401, -211, -71, -19], "600 K": [-498, -303, -132, -31], "900 K": [-558, -361, -179, -41]}, "seebeck_coefficient_with_scattering_by_density_of_states_microvolt_per_K": {"300 K": [-343, -158, -31, 11], "600 K": [-433, -239, -72, 20], "900 K": [-487, -291, -109, 19]}, "conductivity_over_relaxation_time_1e18_per_ohm_m_s": {"300 K": [0.053, 0.52, 4.3, 22], "600 K": [0.046, 0.45, 3.9, 20], "900 K": [0.039, 0.38, 3.4, 18]}, "fermi_level_above_the_conduction_band_bottom_eV": {"300 K": [-0.06, 0.01, 0.14, 0.45], "600 K": [-0.17, -0.05, 0.11, 0.44], "900 K": [-0.32, -0.13, 0.08, 0.42]}, "conductivity_mass_in_electron_masses": {"300 K": [0.53, 0.55, 0.66, 1.3], "600 K": [0.62, 0.63, 0.72, 1.4], "900 K": [0.73, 0.74, 0.82, 1.5]}, "seebeck_mass_in_electron_masses": {"300 K": [0.49, 0.49, 0.53, 0.64], "600 K": [0.52, 0.52, 0.55, 0.52], "900 K": [0.55, 0.55, 0.57, 0.46]}, "highest_power_factor_over_relaxation_time_1e10_W_per_m_K2_s": {"300 K": 2.6, "600 K": 6.9, "900 K": 11}, "doping_at_that_power_factor_per_cm3": {"300 K": 3e+19, "600 K": 9e+19, "900 K": 1e+20}, "seebeck_coefficient_at_that_power_factor_microvolt_per_K": {"300 K": -137, "600 K": -142, "900 K": -155}, "gap_of_these_bands_eV": 1.74}, "ground_state": {"method": "r²SCAN+rVV10", "program": "dft", "energy_above_hull_meV_per_atom": 77, "magnetic_order": "none"}, "notes_on_the_results": {"notes": ["The bands have a gap of 1.74 eV, against a gap of 1.74 eV without spin–orbit coupling.", "Within 0.3 eV of their bottom, the conduction bands have minima at Γ (one valley).", "The remaining notes are on the crystal's structure and ground state.", "The crystal's relaxation began in space group I4_1/amd with 14 atoms in the primitive cell, and ended within 0.03 Å of the higher symmetry of space group Fd-3m."]}, "run_times": {"this_property": ["r²SCAN single point, 2 runs (14 atoms): 8 s (16 k-points) and 14 s (75 k-points) on 4 vCPUs (AMD EPYC).", "r²SCAN single point with band energies (14 atoms, 16 k-points, bands at 37 k-points): 10 s on 16 vCPUs (AMD EPYC).", "r²SCAN single point with band energies (14 atoms, 16 k-points, bands at 20 k-points): 15 s on 4 vCPUs (AMD EPYC).", "r²SCAN+SOC single point with band energies, 3 runs (14 atoms, 16 k-points): from 22 s (bands at 12 k-points) to 90 s (bands at 49 k-points) on 16 vCPUs (Intel Xeon), summing to 2.3 min.", "BoltzTraP2, band interpolation and Boltzmann transport (14 atoms, 17 bands, 41 irreducible k-points): 4 s on 4 vCPUs (Intel Xeon).", "BoltzTraP2, band interpolation and search for valleys (14 atoms, 17 bands, 41 irreducible k-points): 2 s on 4 vCPUs (Intel Xeon).", "Together these used 43 vCPU-minutes."]}}